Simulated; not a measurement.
{"formula": "YCu5In7", "space_group": "Imm2", "property": "plasma frequency and Fermi velocity", "method": {"name": "r²SCAN", "program": "The DFT code and BoltzTraP2 26.3.1", "known_error": "In our tests on 28 metals, its plasma frequencies missed the measured ones by 13% in the median and were mostly too high, most of all in the magnets Fe and FeSn, at 1.7 and 2.6 times the measured."}, "notes": ["BoltzTraP2 interpolated the bands from 991 irreducible k-points. The sums over the Fermi surface are at 300 K, without spin–orbit coupling. The plasma frequency is Drude's, unscreened. All electrons are taken to have one mean free path λ, which isn't calculated. Correlations that make electrons heavier are left out."], "structure": {"cell": {"a": 5.573, "b": 9.336, "c": 9.296}, "sites": [["Y", "2a", 0, 0, 0], ["Cu", "2b", 0, 0.5, 0.2638], ["Cu", "8e", 0.2414, 0.2437, 0.7511], ["In", "2a", 0, 0, 0.3451], ["In", "2a", 0, 0, 0.6634], ["In", "2b", 0, 0.5, 0.7326], ["In", "4d", 0, 0.3082, 0.4868], ["In", "4d", 0, 0.3375, 0.0147]], "relaxed_in": "r²SCAN", "starting_structure": "a calculated one from the Materials Project"}, "values": {"plasma_frequency_eV": 4.8, "rms_fermi_velocity_1e5_m_per_s": 8.01, "resistivity_times_mean_free_path_1e-16_ohm_m2": 18.2, "lowest_plasma_frequency_eV": 4.59, "highest_plasma_frequency_eV": 5.05, "resistivity_times_mean_free_path_along_best_axis_1e-16_ohm_m2": 16.4, "resistivity_times_mean_free_path_along_worst_axis_1e-16_ohm_m2": 20.9}, "ground_state": {"method": "r²SCAN", "program": "dft", "energy_above_hull_meV_per_atom": 60, "magnetic_order": "none"}, "notes_on_the_results": {"notes": ["The plasma frequency is 5.05 eV along a, 4.76 along b and 4.59 along c, with a root mean square of 4.80. On their own k-mesh, these sums have 0.26 states per eV and atom at the Fermi level.", "The resistivity times λ is 16.4 × 10⁻¹⁶ Ω m² along a, 17.8 along b and 20.9 along c, with a harmonic mean of 18.2."]}, "run_times": {"this_property": ["r²SCAN single point with band energies, 7 runs (13 atoms, 180 k-points): from 13 s (bands at 59 k-points) to 59 s (bands at 991 k-points) on 16 vCPUs (AMD EPYC), summing to 3.9 min.", "BoltzTraP2, band interpolation and Boltzmann transport, 4 runs (13 atoms, 5 bands): from 8 s (59 irreducible k-points) to 11 s (991 irreducible k-points) on 4 vCPUs (AMD EPYC), summing to 38 s.", "Together these used 65 vCPU-minutes."]}}